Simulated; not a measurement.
{"formula": "C14H12O2Se", "space_group": "C2/c", "property": "Bader charges", "method": {"name": "r²SCAN+rVV10, with Bader's analysis of the density", "program": "our DFT code", "known_error": "In our tests on over 100 crystals, our DFT code's and VASP's mean charges of an element differed by 0.01 e in the median, and by about 0.3 e at most, in perchlorates, where our DFT code's match a calculation with all the electrons."}, "notes": ["Sites are numbered by element in the order of the structure's list, and are given only where an element's atoms differ by 0.05 e or more.", "A Bader charge is not an oxidation state: in a salt it's usually smaller, and in an alloy it also counts how the atoms share the space.", "Our own script averages the atoms' charges, and gives any maximum of the density on a bond between two like atoms of a non-metal or metalloid to those atoms.", "The remaining notes are on the crystal's structure and ground state.", "In a crystal of molecules, the gap in r²SCAN+rVV10 was typically 35 to 45% narrower than by G₀W₀ in our tests."], "values": {"mean_charges_e": {"C": 0.02, "H": 0.06, "O": -1.11, "Se": 1.23}, "charges_of_unlike_sites_e": {"C1": 0.55, "C2": -0.01, "C3": -0.29, "C4": -0.03, "C5": -0.04, "C6": -0.04, "C7": -0.01, "H1": 0.03, "H2": 0.02, "H3": 0.06, "H4": 0.09, "H5": 0.06, "H6": 0.1}, "mean_basin_volumes_Å3": {"C": 10.6, "H": 6.4, "O": 14.2, "Se": 19.0}}, "structure": {"cell": {"a": 10.835, "b": 11.367, "c": 9.137, "beta": 93.56}, "sites": [["C", "8f", 0.0144, 0.2078, 0.0287], ["C", "8f", 0.1023, 0.165, 0.5504], ["C", "8f", 0.1262, 0.2083, 0.691], ["C", "8f", 0.1867, 0.0876, 0.494], ["C", "8f", 0.1853, 0.3986, 0.2806], ["C", "8f", 0.2072, 0.444, 0.4215], ["C", "8f", 0.2308, 0.1785, 0.7777], ["H", "8f", 0.0043, 0.2333, 0.3591], ["H", "8f", 0.0832, 0.1361, 0.0367], ["H", "8f", 0.1027, 0.4227, 0.214], ["H", "8f", 0.1415, 0.5045, 0.4655], ["H", "8f", 0.1703, 0.053, 0.3837], ["H", "8f", 0.2472, 0.2137, 0.8871], ["O", "8f", 0.0587, 0.3063, 0.9556], ["Se", "4e", 0, 0.6839, 0.25]], "relaxed_in": "r²SCAN+rVV10", "starting_structure": "a measured one from the Crystallography Open Database"}, "ground_state": {"method": "r²SCAN+rVV10", "program": "our DFT code", "energy_above_hull_meV_per_atom": 254, "magnetic_order": "none"}, "notes_on_the_results": {"notes": ["The basins leave out 3% of the cell, where the density is under 0.001 electrons per bohr³."]}, "run_times": {"this_property": ["Our DFT code, r²SCAN+rVV10 single point with Bader charges (58 atoms, 72 k-points): 55 s on 16 vCPUs (Intel Xeon)."]}}